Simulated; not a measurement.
{"formula": "HgCdS2", "space_group": "Pna2_1", "property": "point defect", "of": {"defect": "interstitial H"}, "method": {"name": "HSE06 supercell at one k-point, with the atoms held where r²SCAN+rVV10 left them after a search in PBEsol, and corrected for its size", "program": "VASP 6.6.1, with our DFT code for the band gap and the permittivities, and pydefect 0.10.1 for the correction", "known_error": "Hydrogen's levels were 0.09 eV from measured ones on average in eight semiconductors."}, "notes": ["Charges from +1 to −1 were calculated, in a supercell of 48 atoms whose images lie 9.9 Å apart. There, at one mean-value k-point, away from Γ, VASP relaxed twelve defect structures with PBEsol, and then, with r²SCAN+rVV10, the best at each charge that the defect held. A relaxation stops, often at its first step in the second functional, once it is predicted to gain under 4 meV more in the first or 8 meV in the second, and that gain is counted. One that runs out of steps may have up to 50 meV left. The size correction (after Kumagai and Oba) uses a static permittivity of 12.5 to 13.8 by axis.", "Only its likeliest places were calculated, so a lower one may have been missed. Only the nearest neighbours are listed, so longer bonds may be left out.", "A shallow level's depth isn't the hybrid's own, since the model takes its mass and permittivity from the study in r²SCAN.", "The remaining notes are on the crystal's structure and ground state.", "Without spin–orbit coupling, a narrow gap in r²SCAN+rVV10 of a compound of Sb, Te, Hg or Tl can be too wide as well as too narrow."], "caution": "Some of these results are doubtful; see the notes after them.", "structure": {"cell": {"a": 7.2, "b": 8.304, "c": 6.777}, "sites": [["Hg", "4a", 0.0834, 0.1245, 0], ["Cd", "4a", 0.0838, 0.6245, 0.0002], ["S", "4a", 0.0821, 0.6237, 0.6261], ["S", "4a", 0.0844, 0.1269, 0.6224]], "relaxed_in": "r²SCAN+rVV10", "starting_structure": "a calculated one from the Alexandria database"}, "values": {"host_band_gap_eV": 1.32, "stable_charges": [1, 0], "transition_levels": [{"charges": "+1/0", "above_valence_band_eV": 1.32, "below_conduction_band_eV": 0.0, "kind": "shallow donor"}]}, "ground_state": {"method": "r²SCAN+rVV10", "program": "our DFT code", "energy_above_hull_meV_per_atom": 25, "magnetic_order": "none"}, "notes_on_the_results": {"notes": ["VASP then ran HSE06 on two of the defect's structures and on the perfect cell, with the atoms held. Those are the states that were stable in r²SCAN or might become so, and the hybrid hasn't tested any other charge. The valence-band top is the perfect cell's highest level, moved by r²SCAN's step from its k-point to the true top, and the gap of 1.3 eV is HSE06's by our DFT code. These values leave out spin–orbit coupling, which narrows the ground state's gap by 0.03 eV.", "As the Fermi level rises through the gap, the defect's charge goes from +1 to 0. (+1/0) is shallow: no deeper state of its electron was found, and a hydrogen-like model with a calculated band mass of 0.11 free-electron masses binds it by under 0.01 eV. No negative state was found to be stable in the gap.", "Counting from the valence-band top, the study from r²SCAN+rVV10's energies, in the same gap, has (+1/0) shallow, under 0.01 eV from the conduction-band bottom by a hydrogen-like model.", "At a charge of +1, it has 1 S at 1.34 Å.", "In HSE06 some of the charge is in a band at a charge of 0, so that state is left out.", "These further numbers aren't settled. A state at a charge of 0 isn't counted, since some of the charge is in a band. If it is counted, then by HSE06's own states, at +1 and 0, (+1/0) lies 1.12 eV inside the conduction band. The energy of so spread an electron depends on the cell. At its one k-point, the perfect crystal's lowest empty level lies 1.32 eV above the conduction-band bottom, and the electron gains up to 0.11 eV by exchange with itself."]}, "run_times": {"this_property": ["Our DFT code, r²SCAN single point, 2 runs (16 atoms): 27 s (36 k-points) and 38 s (96 k-points) on 4 vCPUs (AMD EPYC).", "Our DFT code, r²SCAN single point with band energies (16 atoms, 72 k-points, bands at 93 k-points): 34 s on 16 vCPUs (AMD EPYC).", "Our DFT code, r²SCAN single point with band energies (16 atoms, 72 k-points, bands at 4 k-points): 43 s on 4 vCPUs (AMD EPYC).", "Our DFT code, HSE06 single point (16 atoms, 54 k-points): 2.0 min on 32 vCPUs (AMD EPYC).", "Our DFT code, r²SCAN single point with band energies (16 atoms, 54 k-points, bands at 4 k-points): 18 s on 4 vCPUs (AMD EPYC).", "Our DFT code, r²SCAN DFPT Γ-point phonons, permittivity and Born charges with their ground state (16 atoms, 96 k-points, further k-points of its own for the field's response): 5.4 min on 16 vCPUs (AMD EPYC).", "pydefect, finite-size charge corrections, 14 runs: 1 to 3 s each on 4 vCPUs (AMD EPYC), summing to 28 s.", "Its runs, timed or not, include those on the perfect crystal, and the semilocal search for the defect's structures."]}}